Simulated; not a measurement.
{"material": "CrB₂ on diamond(110)", "family": "contacts to diamond", "design": {"semiconductor": "diamond", "face": "(110)", "contact": "CrB2", "termination": null}, "method": "Our DFT code. The contact is strained by up to 7% to fit the semiconductor's face, in up to eight orientations. For each, the learned potential PET-MAD searches where the two crystals end and how their outer atoms lie. Cells are ranked by its interface energy plus its energy for straining 1 nm of the contact. The lowest four, of those within 0.4 J/m² of the lowest, are relaxed in r²SCAN with PAW at 480 eV. Each alternates semiconductor and contact, with no vacuum and two interfaces, which are searched separately. Unless the face is polar, its barrier is the mean of the two. The electrostatic potential in the semiconductor's middle places the bulk's HSE06 band edges against r²SCAN's Fermi level, and the result is the mean over the cells. A cell's k-mesh is shifted to leave out the zone's centre and its other high-symmetry points, so that r²SCAN's narrow gap holds the Fermi level back less. VASP supplied the edges' small steps from the k-mesh to the true extrema, and the valence edge's rise by spin–orbit coupling.", "check_against_measurements": {"summary": "This method failed its comparison with measurements on such contacts. Against published hole barriers of 38 contacts on bare or terminated diamond, it was 0.62 eV off (root mean square), and 0.31 eV too high on average. The difference between two contacts or terminations was 0.66 eV off, which ties with the 0.67 eV of predicting none. Compounds and interface energies are unchecked. That comparison came before terminated faces were made to keep their order, and a rerun of most of those cases was no better. The calculated gap is 5.30 eV, against a measured 5.47 (as quoted by Baumann and Nemanich, Journal of Applied Physics 83, 2072, 1998). So these values are this method's, and aren't known to be a real contact's.", "properties": {}}, "no_result": "3 of its 4 cells gave no result, as their electrons didn't reach self-consistency, their distances or energies were impossible, or their runs were lost.", "run_times": ["structure search with the learned potential PET-MAD, 7 runs (171 to 256 atoms): 949 to 1,868 s each on 16 vCPUs (AMD EPYC).", "r²SCAN relaxation in our DFT code, with no result, 3 runs: 2,137 to 7,556 s each on 16 vCPUs (AMD EPYC, Intel Xeon).", "r²SCAN relaxation in our DFT code (182 atoms): 1,315 s on 16 vCPUs (Intel Xeon).", "r²SCAN single point in our DFT code (182 atoms): 190 s on 16 vCPUs (AMD EPYC)."]}